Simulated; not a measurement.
{"formula": "HfGa3", "space_group": "I4/mmm", "property": "shifts of the vibrations at Γ with pressure", "method": {"name": "harmonic modes at Γ, from force constants by perturbation theory in r²SCAN, in cells with 2% less and more volume, with the shape and atoms relaxed", "program": "The DFT code, with our own scripts for the modes and their slopes", "known_error": "In our only test on a metal, Sb, the slope was nearly twice the measured one, while in 14 insulators without moments, half of 62 measured slopes, all under 10 cm⁻¹ per GPa, were met within 0.4."}, "notes": ["A Grüneisen parameter is −d ln ν/d ln V, and a slope is that times the frequency over the bulk modulus, both at zero pressure and 0 K.", "In our tests, two codes' Grüneisen parameters differed by up to 0.15 for lines above 170 cm⁻¹, and mostly by up to 0.4 for those from 90 to 150, and none under 90 was compared. For a line near 90 cm⁻¹ that pressure softens fast, they were −5.9 and −4.4.", "In our tests on 20 non-magnetic metals in r²SCAN, 1.5 times the k-points along each axis changed the highest line's Grüneisen parameter by 3% or less in 18, and by 10 and 14% in the other two.", "The k-points can move a metal's low modes far: in our tests a denser mesh raised one by half in one metal, and made a large imaginary one real in another.", "The values leave out spin–orbit coupling."], "caution": "Some of these results are doubtful; see the notes after them.", "values": {"highest_mode_slope_cm-1_per_GPa": 3.0, "highest_mode_gruneisen_parameter": 1.5, "least_gruneisen_parameter_of_modes_from_50_cm-1": 1.5, "modes": [{"frequency_cm-1": 54, "symmetry": "A2u", "allowed_in": "infrared", "gruneisen_parameter": 3.4, "slope_cm-1_per_GPa": 1.6, "kinetic_energy_and_motion": "Ga 74%, Hf 26%"}, {"frequency_cm-1": 94, "symmetry": "Eu", "allowed_in": "infrared", "gruneisen_parameter": 2.9, "slope_cm-1_per_GPa": 2.4, "kinetic_energy_and_motion": "Ga 75%, Hf 25%"}, {"frequency_cm-1": 142, "symmetry": "B1g", "allowed_in": "Raman", "gruneisen_parameter": 2.0, "slope_cm-1_per_GPa": 2.6, "kinetic_energy_and_motion": "Ga 100%"}, {"frequency_cm-1": 169, "symmetry": "Eg", "allowed_in": "Raman", "gruneisen_parameter": 2.0, "slope_cm-1_per_GPa": 3.1, "kinetic_energy_and_motion": "Ga 100%"}, {"frequency_cm-1": 192, "symmetry": "A2u", "allowed_in": "infrared", "gruneisen_parameter": 2.09, "slope_cm-1_per_GPa": 3.5, "kinetic_energy_and_motion": "Ga 72%, Hf 28%"}, {"frequency_cm-1": 225, "symmetry": "Eu", "allowed_in": "infrared", "gruneisen_parameter": 1.5, "slope_cm-1_per_GPa": 3.0, "kinetic_energy_and_motion": "Ga 71%, Hf 29%"}], "bulk_modulus_GPa": 113, "percent_change_of_axes_for_1_percent_of_volume": {"a": 0.31, "c": 0.38}}, "structure": {"cell": {"a": 3.858, "c": 9.023}, "sites": [["Hf", "2a", 0, 0, 0], ["Ga", "2b", 0, 0, 0.5], ["Ga", "4d", 0, 0.5, 0.25]], "relaxed_in": "r²SCAN", "starting_structure": "a measured one from the Crystallography Open Database"}, "ground_state": {"method": "r²SCAN", "program": "dft", "energy_above_hull_meV_per_atom": 0, "magnetic_order": "none"}, "notes_on_the_results": {"notes": ["If it's really a metal, free electrons largely hide the infrared lines.", "A separate calculation of its harmonic spectrum, by frozen waves, found no imaginary mode at its own wavevectors."]}, "run_times": {"this_property": ["r²SCAN relaxation in a fixed cell, 5 runs (4 atoms, 3,200 k-points, 1 step): 7 to 9 s each on 16 vCPUs (AMD EPYC), summing to 39 s.", "r²SCAN DFPT Γ-point phonons with their ground state, 3 runs (4 atoms, 3,200 k-points): 3.8 to 4.1 min each on 16 vCPUs (AMD EPYC), summing to 12 min.", "Together these used 3.3 vCPU-hours."]}}